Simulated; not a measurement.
{"series": "an interstitial at one place by the interface (at atom O134) in a stack of amorphous Al₂O₃ on amorphous In₃GaZn₂O₈, by its element", "what_changes": "its element", "about": "These values are gathered from the members' own records, and the series may have further members that aren't given here. A pair of members is compared in the methods that have both. The methods disagree on it if two put it in opposite orders, each by more than any stated margin, and it's otherwise too close to tell if one is within that margin. Signs are counted likewise. A percentage is null where the mean size is within the margin. Agreement between methods doesn't show that they're right.", "quantities": [{"quantity": "the formation energy of charge +3, in eV, with atoms exchanged with their elements and the Fermi level at the valence edge of amorphous In₃GaZn₂O₈"}, {"quantity": "the formation energy of charge +2, in eV, with atoms exchanged with their elements and the Fermi level at the valence edge of amorphous In₃GaZn₂O₈"}, {"quantity": "the formation energy of charge +1, in eV, with atoms exchanged with their elements and the Fermi level at the valence edge of amorphous In₃GaZn₂O₈"}, {"quantity": "the level +2/+1, in eV over the valence edge of amorphous In₃GaZn₂O₈", "methods_and_checks": ["Plane-wave PAW DFT, with waves that fade out about a cutoff of 510 eV and end at 561, the one k-point (¼, ¼, ¼) and 0.01 eV of Gaussian smearing. The meta-GGA r²SCAN and the screened hybrid HSE06 each relaxed all the atoms, at a fixed lattice. Each cell is a periodic stack of 200 to 350 atoms or so, and a charge's images are corrected for in a model of layered dielectrics. Each charge has the lowest form that a search found near that site with the charge kept at the defect. Where a level lies outside the stack's gap, one of its charges is only metastable, and may lie several eV over a form that gives its carrier to the bands. A layer's band edges are calculated apart, in the same functional on a k-mesh, and lined up by the potential at its inner atoms. They are the bulk material's, and lack a thin layer's confinement, though a monolayer's are those of the lone sheet. A crystal's have r²SCAN's shift from spin–orbit coupling, which nothing else has, and a glass's lie in the tails of its bands. Against 10 measured levels of dangling bonds at Si and SiC under SiO₂, HSE06 was 0.58 eV off on average (28% of the gap). That failed our check, as it did no better between like cases than predicting no change. On Si its +1/0 levels were on average 0.31 eV too low (28%), and its 0/−1 levels 0.13 eV too high (12%). On SiC those of a C adatom over a second-layer C, which may not be the measured centre, were 2.01 eV too high (62%). Against 46 measured levels of main-group defects in bulk crystals, placed in the middle of such stacks' channels, HSE06 gave a value for 43, and was 0.13 eV off on average (7% of the gap). That missed our marks, but beat predicting no change between like cases. Against 24 measured levels of transition metals placed likewise, HSE06 was 0.18 eV off on average (13% of the gap). That passed our check. Against 9 measured levels in insulators, which are less surely assigned, HSE06 gave a value for 7, and was 0.54 eV off on average (8% of the insulator's calculated gap), mostly too low. That missed our marks, but beat predicting no change between like cases. Against 36 measured valence offsets at insulators, HSE06 was 0.73 eV off on average (36% of their size), mostly too low. That missed our marks, but beat predicting no change between like cases. HSE06's isotropic hyperfine couplings were a median of 22% from 9 measured ones. That missed our marks, but beat predicting no change between like cases."], "members": [{"member": "interstitial Ag, in charge +2, 1.1 Å into the amorphous Al₂O₃ from interface 1, amorphous In₃GaZn₂O₈ under amorphous Al₂O₃; in charge +1, 2.3 Å into the amorphous Al₂O₃ from interface 1, amorphous In₃GaZn₂O₈ under amorphous Al₂O₃ (started beside O134)", "note": "In HSE06 these atoms have left their sites in the clean stack, by up to 2.0 Å: in charge +3 and +2, In25. The energies and levels of such a charge include that rearrangement. In charge +1 the atoms ended in different forms in HSE06 and r²SCAN, so part of their difference is one of structure. In HSE06's charge +3 and +2 the added atom has pushed one of the stack's own over 2 Å away. The place given is the added atom's, and the trap may lie several Å from it. A cell of twice the area moves HSE06's energy of charge +3 by +0.39 eV and +2 by +0.22 eV, so the values aren't converged to better than that.", "HSE06": 0.72, "HISS": 1.08, "TASK": 0.18, "r²SCAN": 0.21}, {"member": "interstitial B, in charge +2, 1.4 Å into the amorphous Al₂O₃ from interface 1, amorphous In₃GaZn₂O₈ under amorphous Al₂O₃; in charge +1, 1.4 Å into the amorphous Al₂O₃ from interface 1, amorphous In₃GaZn₂O₈ under amorphous Al₂O₃ (started beside O134)", "note": "In HSE06 these two charges are never the lowest together. In HSE06 these atoms have left their sites in the clean stack, by up to 2.2 Å: in charge +2 and +1, In25. The energies and levels of such a charge include that rearrangement. In HSE06's charge +2 and +1 the stack has rebonded well beyond the defect, and an atom over 5 Å away has moved by over 1 Å. Its energy and levels include that rearrangement. In HSE06's charge +2 and +1 the added atom has pushed one of the stack's own over 2 Å away. The place given is the added atom's, and the trap may lie several Å from it. A cell of twice the area moves HSE06's energy of charge +3 by +0.52 eV, so the values aren't converged to better than that. In a cell of twice the area, charge +3 relaxed to other bonds, which is part of its change there.", "HSE06": 1.85, "HISS": 2.29, "TASK": 1.29, "r²SCAN": 1.07}, {"member": "interstitial C, in charge +2, 0.2 Å into the amorphous In₃GaZn₂O₈ from interface 1, amorphous In₃GaZn₂O₈ under amorphous Al₂O₃; in charge +1, 0.2 Å into the amorphous In₃GaZn₂O₈ from interface 1, amorphous In₃GaZn₂O₈ under amorphous Al₂O₃ (started beside O134)", "note": "In HSE06 these two charges are never the lowest together. In HSE06 these atoms have left their sites in the clean stack, by up to 2.1 Å: in charge 0, O112. The energies and levels of such a charge include that rearrangement. In HSE06's charge 0 the added atom has pushed one of the stack's own over 2 Å away. The place given is the added atom's, and the trap may lie several Å from it.", "HSE06": 4.36, "HISS": 5.15, "TASK": 2.52, "r²SCAN": 3.02}, {"member": "interstitial Cu, in charge +2, 1.5 Å into the amorphous Al₂O₃ from interface 1, amorphous In₃GaZn₂O₈ under amorphous Al₂O₃; in charge +1, 1.7 Å into the amorphous Al₂O₃ from interface 1, amorphous In₃GaZn₂O₈ under amorphous Al₂O₃ (started beside O134)", "note": "A cell of twice the area moves HSE06's energy of charge +2 by +0.20 eV, so the values aren't converged to better than that.", "HSE06": 1.95, "HISS": 2.49, "TASK": 0.91, "r²SCAN": 1.04}, {"member": "interstitial N, in charge +2, 1.3 Å into the amorphous In₃GaZn₂O₈ from interface 1, amorphous In₃GaZn₂O₈ under amorphous Al₂O₃; in charge +1, 0.3 Å into the amorphous Al₂O₃ from interface 1, amorphous In₃GaZn₂O₈ under amorphous Al₂O₃ (started beside O134)", "note": "In HSE06 these two charges are never the lowest together. In HSE06 these atoms have left their sites in the clean stack, by up to 1.5 Å: in charge −1, O134. The energies and levels of such a charge include that rearrangement. In charge 0 the atoms ended in different forms in HSE06 and r²SCAN, so part of their difference is one of structure. In HSE06's charge +3 the stack has rebonded well beyond the defect, and an atom over 5 Å away has moved by over 1 Å. Its energy and levels include that rearrangement. A cell of twice the area moves HSE06's energy of charge +3 by +0.17 eV and 0 by +0.21 eV, so the values aren't converged to better than that. In a cell of twice the area, charge +1 relaxed to other bonds, which is part of its change there.", "HSE06": 2.02, "HISS": 2.65, "TASK": 0.2, "r²SCAN": 0.84}], "agreement": {"margin": 0.05, "HISS against HSE06": {"on_each_member's_sign": {"agree": 5, "disagree": 0}, "on_each_pair's_order": {"agree": 10, "disagree": 0}, "mean_difference": 0.552, "mean_absolute_difference_as_percent_of_the_mean_size": 25.3, "mean_absolute_difference_in_changes_between_members_as_percent_of_their_mean_size": 14.1}, "TASK against HSE06": {"on_each_member's_sign": {"agree": 5, "disagree": 0}, "on_each_pair's_order": {"agree": 6, "disagree": 3, "too_close_to_tell": 1}, "mean_difference": -1.16, "mean_absolute_difference_as_percent_of_the_mean_size": 53.2, "mean_absolute_difference_in_changes_between_members_as_percent_of_their_mean_size": 51.8}, "r²SCAN against HSE06": {"on_each_member's_sign": {"agree": 5, "disagree": 0}, "on_each_pair's_order": {"agree": 7, "disagree": 2, "too_close_to_tell": 1}, "mean_difference": -0.944, "mean_absolute_difference_as_percent_of_the_mean_size": 43.3, "mean_absolute_difference_in_changes_between_members_as_percent_of_their_mean_size": 27.7}}}, {"quantity": "the level +3/+2, in eV over the valence edge of amorphous In₃GaZn₂O₈", "methods_and_checks": ["Plane-wave PAW DFT, with waves that fade out about a cutoff of 510 eV and end at 561, the one k-point (¼, ¼, ¼) and 0.01 eV of Gaussian smearing. The meta-GGA r²SCAN and the screened hybrid HSE06 each relaxed all the atoms, at a fixed lattice. Each cell is a periodic stack of 200 to 350 atoms or so, and a charge's images are corrected for in a model of layered dielectrics. Each charge has the lowest form that a search found near that site with the charge kept at the defect. Where a level lies outside the stack's gap, one of its charges is only metastable, and may lie several eV over a form that gives its carrier to the bands. A layer's band edges are calculated apart, in the same functional on a k-mesh, and lined up by the potential at its inner atoms. They are the bulk material's, and lack a thin layer's confinement, though a monolayer's are those of the lone sheet. A crystal's have r²SCAN's shift from spin–orbit coupling, which nothing else has, and a glass's lie in the tails of its bands. Against 10 measured levels of dangling bonds at Si and SiC under SiO₂, HSE06 was 0.58 eV off on average (28% of the gap). That failed our check, as it did no better between like cases than predicting no change. On Si its +1/0 levels were on average 0.31 eV too low (28%), and its 0/−1 levels 0.13 eV too high (12%). On SiC those of a C adatom over a second-layer C, which may not be the measured centre, were 2.01 eV too high (62%). Against 46 measured levels of main-group defects in bulk crystals, placed in the middle of such stacks' channels, HSE06 gave a value for 43, and was 0.13 eV off on average (7% of the gap). That missed our marks, but beat predicting no change between like cases. Against 24 measured levels of transition metals placed likewise, HSE06 was 0.18 eV off on average (13% of the gap). That passed our check. Against 9 measured levels in insulators, which are less surely assigned, HSE06 gave a value for 7, and was 0.54 eV off on average (8% of the insulator's calculated gap), mostly too low. That missed our marks, but beat predicting no change between like cases. Against 36 measured valence offsets at insulators, HSE06 was 0.73 eV off on average (36% of their size), mostly too low. That missed our marks, but beat predicting no change between like cases. HSE06's isotropic hyperfine couplings were a median of 22% from 9 measured ones. That missed our marks, but beat predicting no change between like cases."], "members": [{"member": "interstitial Ag, in charge +3, 1.1 Å into the amorphous Al₂O₃ from interface 1, amorphous In₃GaZn₂O₈ under amorphous Al₂O₃; in charge +2, 1.1 Å into the amorphous Al₂O₃ from interface 1, amorphous In₃GaZn₂O₈ under amorphous Al₂O₃ (started beside O134)", "note": "In HSE06 these atoms have left their sites in the clean stack, by up to 2.0 Å: in charge +3 and +2, In25. The energies and levels of such a charge include that rearrangement. In charge +1 the atoms ended in different forms in HSE06 and r²SCAN, so part of their difference is one of structure. In HSE06's charge +3 and +2 the added atom has pushed one of the stack's own over 2 Å away. The place given is the added atom's, and the trap may lie several Å from it. A cell of twice the area moves HSE06's energy of charge +3 by +0.39 eV and +2 by +0.22 eV, so the values aren't converged to better than that.", "HSE06": -0.04, "HISS": 0.18, "TASK": -0.8}, {"member": "interstitial B, in charge +3, 0.4 Å into the amorphous Al₂O₃ from interface 1, amorphous In₃GaZn₂O₈ under amorphous Al₂O₃; in charge +2, 1.4 Å into the amorphous Al₂O₃ from interface 1, amorphous In₃GaZn₂O₈ under amorphous Al₂O₃ (started beside O134)", "note": "In HSE06 these two charges are never the lowest together. In HSE06 these atoms have left their sites in the clean stack, by up to 2.2 Å: in charge +2 and +1, In25. The energies and levels of such a charge include that rearrangement. In HSE06's charge +2 and +1 the stack has rebonded well beyond the defect, and an atom over 5 Å away has moved by over 1 Å. Its energy and levels include that rearrangement. In HSE06's charge +2 and +1 the added atom has pushed one of the stack's own over 2 Å away. The place given is the added atom's, and the trap may lie several Å from it. A cell of twice the area moves HSE06's energy of charge +3 by +0.52 eV, so the values aren't converged to better than that. In a cell of twice the area, charge +3 relaxed to other bonds, which is part of its change there.", "HSE06": 3.41, "HISS": 4.08, "TASK": 2.4, "r²SCAN": 2.33}, {"member": "interstitial N, in charge +3, 1.3 Å into the amorphous In₃GaZn₂O₈ from interface 1, amorphous In₃GaZn₂O₈ under amorphous Al₂O₃; in charge +2, 1.3 Å into the amorphous In₃GaZn₂O₈ from interface 1, amorphous In₃GaZn₂O₈ under amorphous Al₂O₃ (started beside O134)", "note": "In HSE06 these atoms have left their sites in the clean stack, by up to 1.5 Å: in charge −1, O134. The energies and levels of such a charge include that rearrangement. In charge 0 the atoms ended in different forms in HSE06 and r²SCAN, so part of their difference is one of structure. In HSE06's charge +3 the stack has rebonded well beyond the defect, and an atom over 5 Å away has moved by over 1 Å. Its energy and levels include that rearrangement. A cell of twice the area moves HSE06's energy of charge +3 by +0.17 eV and 0 by +0.21 eV, so the values aren't converged to better than that. In a cell of twice the area, charge +1 relaxed to other bonds, which is part of its change there.", "HSE06": 1.85, "HISS": 2.03, "TASK": 1.02, "r²SCAN": 0.99}], "agreement": {"margin": 0.05, "HISS against HSE06": {"on_each_member's_sign": {"agree": 2, "disagree": 0, "too_close_to_tell": 1}, "on_each_pair's_order": {"agree": 3, "disagree": 0}, "mean_difference": 0.357, "mean_absolute_difference_as_percent_of_the_mean_size": 20.2, "mean_absolute_difference_in_changes_between_members_as_percent_of_their_mean_size": 14.2}, "TASK against HSE06": {"on_each_member's_sign": {"agree": 2, "disagree": 0, "too_close_to_tell": 1}, "on_each_pair's_order": {"agree": 3, "disagree": 0}, "mean_difference": -0.867, "mean_absolute_difference_as_percent_of_the_mean_size": 49.1, "mean_absolute_difference_in_changes_between_members_as_percent_of_their_mean_size": 7.2}, "r²SCAN against HSE06": {"on_each_member's_sign": {"agree": 2, "disagree": 0}, "on_each_pair's_order": {"agree": 1, "disagree": 0}, "mean_difference": -0.97, "mean_absolute_difference_as_percent_of_the_mean_size": 36.9, "mean_absolute_difference_in_changes_between_members_as_percent_of_their_mean_size": 14.1}}}, {"quantity": "the level +3/+1, in eV over the valence edge of amorphous In₃GaZn₂O₈", "methods_and_checks": ["Plane-wave PAW DFT, with waves that fade out about a cutoff of 510 eV and end at 561, the one k-point (¼, ¼, ¼) and 0.01 eV of Gaussian smearing. The meta-GGA r²SCAN and the screened hybrid HSE06 each relaxed all the atoms, at a fixed lattice. Each cell is a periodic stack of 200 to 350 atoms or so, and a charge's images are corrected for in a model of layered dielectrics. Each charge has the lowest form that a search found near that site with the charge kept at the defect. Where a level lies outside the stack's gap, one of its charges is only metastable, and may lie several eV over a form that gives its carrier to the bands. A layer's band edges are calculated apart, in the same functional on a k-mesh, and lined up by the potential at its inner atoms. They are the bulk material's, and lack a thin layer's confinement, though a monolayer's are those of the lone sheet. A crystal's have r²SCAN's shift from spin–orbit coupling, which nothing else has, and a glass's lie in the tails of its bands. Against 10 measured levels of dangling bonds at Si and SiC under SiO₂, HSE06 was 0.58 eV off on average (28% of the gap). That failed our check, as it did no better between like cases than predicting no change. On Si its +1/0 levels were on average 0.31 eV too low (28%), and its 0/−1 levels 0.13 eV too high (12%). On SiC those of a C adatom over a second-layer C, which may not be the measured centre, were 2.01 eV too high (62%). Against 46 measured levels of main-group defects in bulk crystals, placed in the middle of such stacks' channels, HSE06 gave a value for 43, and was 0.13 eV off on average (7% of the gap). That missed our marks, but beat predicting no change between like cases. Against 24 measured levels of transition metals placed likewise, HSE06 was 0.18 eV off on average (13% of the gap). That passed our check. Against 9 measured levels in insulators, which are less surely assigned, HSE06 gave a value for 7, and was 0.54 eV off on average (8% of the insulator's calculated gap), mostly too low. That missed our marks, but beat predicting no change between like cases. Against 36 measured valence offsets at insulators, HSE06 was 0.73 eV off on average (36% of their size), mostly too low. That missed our marks, but beat predicting no change between like cases. HSE06's isotropic hyperfine couplings were a median of 22% from 9 measured ones. That missed our marks, but beat predicting no change between like cases."], "members": [{"member": "interstitial B, in charge +3, 0.4 Å into the amorphous Al₂O₃ from interface 1, amorphous In₃GaZn₂O₈ under amorphous Al₂O₃; in charge +1, 1.4 Å into the amorphous Al₂O₃ from interface 1, amorphous In₃GaZn₂O₈ under amorphous Al₂O₃ (started beside O134)", "note": "In HSE06 these atoms have left their sites in the clean stack, by up to 2.2 Å: in charge +2 and +1, In25. The energies and levels of such a charge include that rearrangement. In HSE06's charge +2 and +1 the stack has rebonded well beyond the defect, and an atom over 5 Å away has moved by over 1 Å. Its energy and levels include that rearrangement. In HSE06's charge +2 and +1 the added atom has pushed one of the stack's own over 2 Å away. The place given is the added atom's, and the trap may lie several Å from it. A cell of twice the area moves HSE06's energy of charge +3 by +0.52 eV, so the values aren't converged to better than that. In a cell of twice the area, charge +3 relaxed to other bonds, which is part of its change there.", "HSE06": 2.63, "HISS": 3.19, "TASK": 1.84, "r²SCAN": 1.7}, {"member": "interstitial N, in charge +3, 1.3 Å into the amorphous In₃GaZn₂O₈ from interface 1, amorphous In₃GaZn₂O₈ under amorphous Al₂O₃; in charge +1, 0.3 Å into the amorphous Al₂O₃ from interface 1, amorphous In₃GaZn₂O₈ under amorphous Al₂O₃ (started beside O134)", "note": "In HSE06 these atoms have left their sites in the clean stack, by up to 1.5 Å: in charge −1, O134. The energies and levels of such a charge include that rearrangement. In charge 0 the atoms ended in different forms in HSE06 and r²SCAN, so part of their difference is one of structure. In HSE06's charge +3 the stack has rebonded well beyond the defect, and an atom over 5 Å away has moved by over 1 Å. Its energy and levels include that rearrangement. A cell of twice the area moves HSE06's energy of charge +3 by +0.17 eV and 0 by +0.21 eV, so the values aren't converged to better than that. In a cell of twice the area, charge +1 relaxed to other bonds, which is part of its change there.", "HSE06": 1.94, "HISS": 2.34, "TASK": 0.61, "r²SCAN": 0.91}], "agreement": {"margin": 0.05, "HISS against HSE06": {"on_each_member's_sign": {"agree": 2, "disagree": 0}, "on_each_pair's_order": {"agree": 1, "disagree": 0}, "mean_difference": 0.48, "mean_absolute_difference_as_percent_of_the_mean_size": 21.0, "mean_absolute_difference_in_changes_between_members_as_percent_of_their_mean_size": 23.2}, "TASK against HSE06": {"on_each_member's_sign": {"agree": 2, "disagree": 0}, "on_each_pair's_order": {"agree": 1, "disagree": 0}, "mean_difference": -1.06, "mean_absolute_difference_as_percent_of_the_mean_size": 46.4, "mean_absolute_difference_in_changes_between_members_as_percent_of_their_mean_size": 78.3}, "r²SCAN against HSE06": {"on_each_member's_sign": {"agree": 2, "disagree": 0}, "on_each_pair's_order": {"agree": 1, "disagree": 0}, "mean_difference": -0.98, "mean_absolute_difference_as_percent_of_the_mean_size": 42.9, "mean_absolute_difference_in_changes_between_members_as_percent_of_their_mean_size": 14.5}}}, {"quantity": "the formation energy of charge 0, in eV, with atoms exchanged with their elements"}, {"quantity": "the level +1/0, in eV over the valence edge of amorphous In₃GaZn₂O₈", "methods_and_checks": ["Plane-wave PAW DFT, with waves that fade out about a cutoff of 510 eV and end at 561, the one k-point (¼, ¼, ¼) and 0.01 eV of Gaussian smearing. The meta-GGA r²SCAN and the screened hybrid HSE06 each relaxed all the atoms, at a fixed lattice. Each cell is a periodic stack of 200 to 350 atoms or so, and a charge's images are corrected for in a model of layered dielectrics. Each charge has the lowest form that a search found near that site with the charge kept at the defect. Where a level lies outside the stack's gap, one of its charges is only metastable, and may lie several eV over a form that gives its carrier to the bands. A layer's band edges are calculated apart, in the same functional on a k-mesh, and lined up by the potential at its inner atoms. They are the bulk material's, and lack a thin layer's confinement, though a monolayer's are those of the lone sheet. A crystal's have r²SCAN's shift from spin–orbit coupling, which nothing else has, and a glass's lie in the tails of its bands. Against 10 measured levels of dangling bonds at Si and SiC under SiO₂, HSE06 was 0.58 eV off on average (28% of the gap). That failed our check, as it did no better between like cases than predicting no change. On Si its +1/0 levels were on average 0.31 eV too low (28%), and its 0/−1 levels 0.13 eV too high (12%). On SiC those of a C adatom over a second-layer C, which may not be the measured centre, were 2.01 eV too high (62%). Against 46 measured levels of main-group defects in bulk crystals, placed in the middle of such stacks' channels, HSE06 gave a value for 43, and was 0.13 eV off on average (7% of the gap). That missed our marks, but beat predicting no change between like cases. Against 24 measured levels of transition metals placed likewise, HSE06 was 0.18 eV off on average (13% of the gap). That passed our check. Against 9 measured levels in insulators, which are less surely assigned, HSE06 gave a value for 7, and was 0.54 eV off on average (8% of the insulator's calculated gap), mostly too low. That missed our marks, but beat predicting no change between like cases. Against 36 measured valence offsets at insulators, HSE06 was 0.73 eV off on average (36% of their size), mostly too low. That missed our marks, but beat predicting no change between like cases. HSE06's isotropic hyperfine couplings were a median of 22% from 9 measured ones. That missed our marks, but beat predicting no change between like cases."], "members": [{"member": "interstitial C, in charge +1, 0.2 Å into the amorphous In₃GaZn₂O₈ from interface 1, amorphous In₃GaZn₂O₈ under amorphous Al₂O₃; in charge 0, 0.3 Å into the amorphous In₃GaZn₂O₈ from interface 1, amorphous In₃GaZn₂O₈ under amorphous Al₂O₃ (started beside O134)", "note": "In HSE06 these two charges are never the lowest together. In HSE06 these atoms have left their sites in the clean stack, by up to 2.1 Å: in charge 0, O112. The energies and levels of such a charge include that rearrangement. In HSE06's charge 0 the added atom has pushed one of the stack's own over 2 Å away. The place given is the added atom's, and the trap may lie several Å from it.", "HSE06": 2.23, "HISS": 2.37, "TASK": 2.26, "r²SCAN": 1.67}, {"member": "interstitial Cl, in charge +1, 0.3 Å into the amorphous In₃GaZn₂O₈ from interface 1, amorphous In₃GaZn₂O₈ under amorphous Al₂O₃; in charge 0, 0.8 Å into the amorphous Al₂O₃ from interface 1, amorphous In₃GaZn₂O₈ under amorphous Al₂O₃ (started beside O134)", "note": "In HSE06 these two charges are never the lowest together. In HSE06 these atoms have left their sites in the clean stack, by up to 2.9 Å: in charge +1, O106. The energies and levels of such a charge include that rearrangement. In charge 0 the atoms ended in different forms in HSE06 and r²SCAN, so part of their difference is one of structure. In HSE06's charge +1 the stack's own anions have bonded to each other (O106–O216), which takes two holes. A level that makes such a bond may be the stack's own, and the search reaches it beside only some defects. In HSE06's charge +1 the added atom has pushed one of the stack's own over 2 Å away. The place given is the added atom's, and the trap may lie several Å from it. A cell of twice the area moves HSE06's energy of charge 0 by +0.26 eV and −1 by +0.33 eV, so the values aren't converged to better than that.", "HSE06": 1.84, "HISS": 2.43, "TASK": 0.63, "r²SCAN": 1.34}, {"member": "interstitial F, in charge +1, 0.1 Å into the amorphous Al₂O₃ from interface 1, amorphous In₃GaZn₂O₈ under amorphous Al₂O₃; in charge 0, 1.3 Å into the amorphous Al₂O₃ from interface 1, amorphous In₃GaZn₂O₈ under amorphous Al₂O₃ (started beside O134)", "note": "In HSE06 these two charges are never the lowest together. In HSE06 these atoms have left their sites in the clean stack, by up to 2.1 Å: in charge +1, O106. The energies and levels of such a charge include that rearrangement. In charge +1 the atoms ended in different forms in HSE06 and r²SCAN, so part of their difference is one of structure. In HSE06's charge +1 the stack's own anions have bonded to each other (O106–O264), which takes two holes. A level that makes such a bond may be the stack's own, and the search reaches it beside only some defects. In HSE06's charge +1 the added atom has pushed one of the stack's own over 2 Å away. The place given is the added atom's, and the trap may lie several Å from it.", "HSE06": 2.07, "HISS": 2.57, "TASK": 0.84}, {"member": "interstitial N, in charge +1, 0.3 Å into the amorphous Al₂O₃ from interface 1, amorphous In₃GaZn₂O₈ under amorphous Al₂O₃; in charge 0, 0.2 Å into the amorphous In₃GaZn₂O₈ from interface 1, amorphous In₃GaZn₂O₈ under amorphous Al₂O₃ (started beside O134)", "note": "In HSE06 these two charges are never the lowest together. In HSE06 these atoms have left their sites in the clean stack, by up to 1.5 Å: in charge −1, O134. The energies and levels of such a charge include that rearrangement. In charge 0 the atoms ended in different forms in HSE06 and r²SCAN, so part of their difference is one of structure. In HSE06's charge +3 the stack has rebonded well beyond the defect, and an atom over 5 Å away has moved by over 1 Å. Its energy and levels include that rearrangement. A cell of twice the area moves HSE06's energy of charge +3 by +0.17 eV and 0 by +0.21 eV, so the values aren't converged to better than that. In a cell of twice the area, charge +1 relaxed to other bonds, which is part of its change there.", "HSE06": 1.85, "HISS": 2.14, "TASK": 1.85, "r²SCAN": 1.46}]}, {"quantity": "the level +2/0, in eV over the valence edge of amorphous In₃GaZn₂O₈", "methods_and_checks": ["Plane-wave PAW DFT, with waves that fade out about a cutoff of 510 eV and end at 561, the one k-point (¼, ¼, ¼) and 0.01 eV of Gaussian smearing. The meta-GGA r²SCAN and the screened hybrid HSE06 each relaxed all the atoms, at a fixed lattice. Each cell is a periodic stack of 200 to 350 atoms or so, and a charge's images are corrected for in a model of layered dielectrics. Each charge has the lowest form that a search found near that site with the charge kept at the defect. Where a level lies outside the stack's gap, one of its charges is only metastable, and may lie several eV over a form that gives its carrier to the bands. A layer's band edges are calculated apart, in the same functional on a k-mesh, and lined up by the potential at its inner atoms. They are the bulk material's, and lack a thin layer's confinement, though a monolayer's are those of the lone sheet. A crystal's have r²SCAN's shift from spin–orbit coupling, which nothing else has, and a glass's lie in the tails of its bands. Against 10 measured levels of dangling bonds at Si and SiC under SiO₂, HSE06 was 0.58 eV off on average (28% of the gap). That failed our check, as it did no better between like cases than predicting no change. On Si its +1/0 levels were on average 0.31 eV too low (28%), and its 0/−1 levels 0.13 eV too high (12%). On SiC those of a C adatom over a second-layer C, which may not be the measured centre, were 2.01 eV too high (62%). Against 46 measured levels of main-group defects in bulk crystals, placed in the middle of such stacks' channels, HSE06 gave a value for 43, and was 0.13 eV off on average (7% of the gap). That missed our marks, but beat predicting no change between like cases. Against 24 measured levels of transition metals placed likewise, HSE06 was 0.18 eV off on average (13% of the gap). That passed our check. Against 9 measured levels in insulators, which are less surely assigned, HSE06 gave a value for 7, and was 0.54 eV off on average (8% of the insulator's calculated gap), mostly too low. That missed our marks, but beat predicting no change between like cases. Against 36 measured valence offsets at insulators, HSE06 was 0.73 eV off on average (36% of their size), mostly too low. That missed our marks, but beat predicting no change between like cases. HSE06's isotropic hyperfine couplings were a median of 22% from 9 measured ones. That missed our marks, but beat predicting no change between like cases."], "members": [{"member": "interstitial C, in charge +2, 0.2 Å into the amorphous In₃GaZn₂O₈ from interface 1, amorphous In₃GaZn₂O₈ under amorphous Al₂O₃; in charge 0, 0.3 Å into the amorphous In₃GaZn₂O₈ from interface 1, amorphous In₃GaZn₂O₈ under amorphous Al₂O₃ (started beside O134)", "note": "In HSE06 these atoms have left their sites in the clean stack, by up to 2.1 Å: in charge 0, O112. The energies and levels of such a charge include that rearrangement. In HSE06's charge 0 the added atom has pushed one of the stack's own over 2 Å away. The place given is the added atom's, and the trap may lie several Å from it.", "HSE06": 3.3, "HISS": 3.76, "TASK": 2.39, "r²SCAN": 2.34}, {"member": "interstitial N, in charge +2, 1.3 Å into the amorphous In₃GaZn₂O₈ from interface 1, amorphous In₃GaZn₂O₈ under amorphous Al₂O₃; in charge 0, 0.2 Å into the amorphous In₃GaZn₂O₈ from interface 1, amorphous In₃GaZn₂O₈ under amorphous Al₂O₃ (started beside O134)", "note": "In HSE06 these atoms have left their sites in the clean stack, by up to 1.5 Å: in charge −1, O134. The energies and levels of such a charge include that rearrangement. In charge 0 the atoms ended in different forms in HSE06 and r²SCAN, so part of their difference is one of structure. In HSE06's charge +3 the stack has rebonded well beyond the defect, and an atom over 5 Å away has moved by over 1 Å. Its energy and levels include that rearrangement. A cell of twice the area moves HSE06's energy of charge +3 by +0.17 eV and 0 by +0.21 eV, so the values aren't converged to better than that. In a cell of twice the area, charge +1 relaxed to other bonds, which is part of its change there.", "HSE06": 1.94, "HISS": 2.39, "TASK": 1.03, "r²SCAN": 1.15}], "agreement": {"margin": 0.05, "HISS against HSE06": {"on_each_member's_sign": {"agree": 2, "disagree": 0}, "on_each_pair's_order": {"agree": 1, "disagree": 0}, "mean_difference": 0.455, "mean_absolute_difference_as_percent_of_the_mean_size": 17.4, "mean_absolute_difference_in_changes_between_members_as_percent_of_their_mean_size": 0.7}, "TASK against HSE06": {"on_each_member's_sign": {"agree": 2, "disagree": 0}, "on_each_pair's_order": {"agree": 1, "disagree": 0}, "mean_difference": -0.91, "mean_absolute_difference_as_percent_of_the_mean_size": 34.7, "mean_absolute_difference_in_changes_between_members_as_percent_of_their_mean_size": 0.0}, "r²SCAN against HSE06": {"on_each_member's_sign": {"agree": 2, "disagree": 0}, "on_each_pair's_order": {"agree": 1, "disagree": 0}, "mean_difference": -0.875, "mean_absolute_difference_as_percent_of_the_mean_size": 33.4, "mean_absolute_difference_in_changes_between_members_as_percent_of_their_mean_size": 12.5}}}, {"quantity": "the formation energy of charge −1, in eV, with atoms exchanged with their elements and the Fermi level at the valence edge of amorphous In₃GaZn₂O₈"}, {"quantity": "the level +1/−1, in eV over the valence edge of amorphous In₃GaZn₂O₈", "methods_and_checks": ["Plane-wave PAW DFT, with waves that fade out about a cutoff of 510 eV and end at 561, the one k-point (¼, ¼, ¼) and 0.01 eV of Gaussian smearing. The meta-GGA r²SCAN and the screened hybrid HSE06 each relaxed all the atoms, at a fixed lattice. Each cell is a periodic stack of 200 to 350 atoms or so, and a charge's images are corrected for in a model of layered dielectrics. Each charge has the lowest form that a search found near that site with the charge kept at the defect. Where a level lies outside the stack's gap, one of its charges is only metastable, and may lie several eV over a form that gives its carrier to the bands. A layer's band edges are calculated apart, in the same functional on a k-mesh, and lined up by the potential at its inner atoms. They are the bulk material's, and lack a thin layer's confinement, though a monolayer's are those of the lone sheet. A crystal's have r²SCAN's shift from spin–orbit coupling, which nothing else has, and a glass's lie in the tails of its bands. Against 10 measured levels of dangling bonds at Si and SiC under SiO₂, HSE06 was 0.58 eV off on average (28% of the gap). That failed our check, as it did no better between like cases than predicting no change. On Si its +1/0 levels were on average 0.31 eV too low (28%), and its 0/−1 levels 0.13 eV too high (12%). On SiC those of a C adatom over a second-layer C, which may not be the measured centre, were 2.01 eV too high (62%). Against 46 measured levels of main-group defects in bulk crystals, placed in the middle of such stacks' channels, HSE06 gave a value for 43, and was 0.13 eV off on average (7% of the gap). That missed our marks, but beat predicting no change between like cases. Against 24 measured levels of transition metals placed likewise, HSE06 was 0.18 eV off on average (13% of the gap). That passed our check. Against 9 measured levels in insulators, which are less surely assigned, HSE06 gave a value for 7, and was 0.54 eV off on average (8% of the insulator's calculated gap), mostly too low. That missed our marks, but beat predicting no change between like cases. Against 36 measured valence offsets at insulators, HSE06 was 0.73 eV off on average (36% of their size), mostly too low. That missed our marks, but beat predicting no change between like cases. HSE06's isotropic hyperfine couplings were a median of 22% from 9 measured ones. That missed our marks, but beat predicting no change between like cases."], "members": [{"member": "interstitial Cl, in charge +1, 0.3 Å into the amorphous In₃GaZn₂O₈ from interface 1, amorphous In₃GaZn₂O₈ under amorphous Al₂O₃; in charge −1, 0.7 Å into the amorphous Al₂O₃ from interface 1, amorphous In₃GaZn₂O₈ under amorphous Al₂O₃ (started beside O134)", "note": "In HSE06 these atoms have left their sites in the clean stack, by up to 2.9 Å: in charge +1, O106. The energies and levels of such a charge include that rearrangement. In charge 0 the atoms ended in different forms in HSE06 and r²SCAN, so part of their difference is one of structure. In HSE06's charge +1 the stack's own anions have bonded to each other (O106–O216), which takes two holes. A level that makes such a bond may be the stack's own, and the search reaches it beside only some defects. In HSE06's charge +1 the added atom has pushed one of the stack's own over 2 Å away. The place given is the added atom's, and the trap may lie several Å from it. A cell of twice the area moves HSE06's energy of charge 0 by +0.26 eV and −1 by +0.33 eV, so the values aren't converged to better than that.", "HSE06": 1.36, "HISS": 1.85, "TASK": 0.24, "r²SCAN": 0.41}, {"member": "interstitial F, in charge +1, 0.1 Å into the amorphous Al₂O₃ from interface 1, amorphous In₃GaZn₂O₈ under amorphous Al₂O₃; in charge −1, 2.2 Å into the amorphous Al₂O₃ from interface 1, amorphous In₃GaZn₂O₈ under amorphous Al₂O₃ (started beside O134)", "note": "In HSE06 these atoms have left their sites in the clean stack, by up to 2.1 Å: in charge +1, O106. The energies and levels of such a charge include that rearrangement. In charge +1 the atoms ended in different forms in HSE06 and r²SCAN, so part of their difference is one of structure. In HSE06's charge +1 the stack's own anions have bonded to each other (O106–O264), which takes two holes. A level that makes such a bond may be the stack's own, and the search reaches it beside only some defects. In HSE06's charge +1 the added atom has pushed one of the stack's own over 2 Å away. The place given is the added atom's, and the trap may lie several Å from it.", "HSE06": 1.6, "HISS": 2.08, "TASK": 0.41, "r²SCAN": 0.56}, {"member": "interstitial H, in charge +1, 2.3 Å into the amorphous Al₂O₃ from interface 1, amorphous In₃GaZn₂O₈ under amorphous Al₂O₃; in charge −1, 0.6 Å into the amorphous In₃GaZn₂O₈ from interface 1, amorphous In₃GaZn₂O₈ under amorphous Al₂O₃ (started beside O134)", "HSE06": 3.29, "HISS": 3.84, "TASK": 2.47, "r²SCAN": 2.36}], "agreement": {"margin": 0.05, "HISS against HSE06": {"on_each_member's_sign": {"agree": 3, "disagree": 0}, "on_each_pair's_order": {"agree": 3, "disagree": 0}, "mean_difference": 0.507, "mean_absolute_difference_as_percent_of_the_mean_size": 24.3, "mean_absolute_difference_in_changes_between_members_as_percent_of_their_mean_size": 3.6}, "TASK against HSE06": {"on_each_member's_sign": {"agree": 3, "disagree": 0}, "on_each_pair's_order": {"agree": 3, "disagree": 0}, "mean_difference": -1.04, "mean_absolute_difference_as_percent_of_the_mean_size": 50.1, "mean_absolute_difference_in_changes_between_members_as_percent_of_their_mean_size": 19.2}, "r²SCAN against HSE06": {"on_each_member's_sign": {"agree": 3, "disagree": 0}, "on_each_pair's_order": {"agree": 3, "disagree": 0}, "mean_difference": -0.973, "mean_absolute_difference_as_percent_of_the_mean_size": 46.7, "mean_absolute_difference_in_changes_between_members_as_percent_of_their_mean_size": 5.7}}}, {"quantity": "the level 0/−1, in eV over the valence edge of amorphous In₃GaZn₂O₈", "methods_and_checks": ["Plane-wave PAW DFT, with waves that fade out about a cutoff of 510 eV and end at 561, the one k-point (¼, ¼, ¼) and 0.01 eV of Gaussian smearing. The meta-GGA r²SCAN and the screened hybrid HSE06 each relaxed all the atoms, at a fixed lattice. Each cell is a periodic stack of 200 to 350 atoms or so, and a charge's images are corrected for in a model of layered dielectrics. Each charge has the lowest form that a search found near that site with the charge kept at the defect. Where a level lies outside the stack's gap, one of its charges is only metastable, and may lie several eV over a form that gives its carrier to the bands. A layer's band edges are calculated apart, in the same functional on a k-mesh, and lined up by the potential at its inner atoms. They are the bulk material's, and lack a thin layer's confinement, though a monolayer's are those of the lone sheet. A crystal's have r²SCAN's shift from spin–orbit coupling, which nothing else has, and a glass's lie in the tails of its bands. Against 10 measured levels of dangling bonds at Si and SiC under SiO₂, HSE06 was 0.58 eV off on average (28% of the gap). That failed our check, as it did no better between like cases than predicting no change. On Si its +1/0 levels were on average 0.31 eV too low (28%), and its 0/−1 levels 0.13 eV too high (12%). On SiC those of a C adatom over a second-layer C, which may not be the measured centre, were 2.01 eV too high (62%). Against 46 measured levels of main-group defects in bulk crystals, placed in the middle of such stacks' channels, HSE06 gave a value for 43, and was 0.13 eV off on average (7% of the gap). That missed our marks, but beat predicting no change between like cases. Against 24 measured levels of transition metals placed likewise, HSE06 was 0.18 eV off on average (13% of the gap). That passed our check. Against 9 measured levels in insulators, which are less surely assigned, HSE06 gave a value for 7, and was 0.54 eV off on average (8% of the insulator's calculated gap), mostly too low. That missed our marks, but beat predicting no change between like cases. Against 36 measured valence offsets at insulators, HSE06 was 0.73 eV off on average (36% of their size), mostly too low. That missed our marks, but beat predicting no change between like cases. HSE06's isotropic hyperfine couplings were a median of 22% from 9 measured ones. That missed our marks, but beat predicting no change between like cases."], "members": [{"member": "interstitial Cl, in charge 0, 0.8 Å into the amorphous Al₂O₃ from interface 1, amorphous In₃GaZn₂O₈ under amorphous Al₂O₃; in charge −1, 0.7 Å into the amorphous Al₂O₃ from interface 1, amorphous In₃GaZn₂O₈ under amorphous Al₂O₃ (started beside O134)", "note": "In HSE06 these two charges are never the lowest together. In HSE06 these atoms have left their sites in the clean stack, by up to 2.9 Å: in charge +1, O106. The energies and levels of such a charge include that rearrangement. In charge 0 the atoms ended in different forms in HSE06 and r²SCAN, so part of their difference is one of structure. In HSE06's charge +1 the stack's own anions have bonded to each other (O106–O216), which takes two holes. A level that makes such a bond may be the stack's own, and the search reaches it beside only some defects. In HSE06's charge +1 the added atom has pushed one of the stack's own over 2 Å away. The place given is the added atom's, and the trap may lie several Å from it. A cell of twice the area moves HSE06's energy of charge 0 by +0.26 eV and −1 by +0.33 eV, so the values aren't converged to better than that.", "HSE06": 0.88, "HISS": 1.28, "TASK": -0.15, "r²SCAN": -0.53}, {"member": "interstitial F, in charge 0, 1.3 Å into the amorphous Al₂O₃ from interface 1, amorphous In₃GaZn₂O₈ under amorphous Al₂O₃; in charge −1, 2.2 Å into the amorphous Al₂O₃ from interface 1, amorphous In₃GaZn₂O₈ under amorphous Al₂O₃ (started beside O134)", "note": "In HSE06 these two charges are never the lowest together. In HSE06 these atoms have left their sites in the clean stack, by up to 2.1 Å: in charge +1, O106. The energies and levels of such a charge include that rearrangement. In charge +1 the atoms ended in different forms in HSE06 and r²SCAN, so part of their difference is one of structure. In HSE06's charge +1 the stack's own anions have bonded to each other (O106–O264), which takes two holes. A level that makes such a bond may be the stack's own, and the search reaches it beside only some defects. In HSE06's charge +1 the added atom has pushed one of the stack's own over 2 Å away. The place given is the added atom's, and the trap may lie several Å from it.", "HSE06": 1.14, "HISS": 1.58, "TASK": -0.01, "r²SCAN": 0.34}, {"member": "interstitial N, in charge 0, 0.2 Å into the amorphous In₃GaZn₂O₈ from interface 1, amorphous In₃GaZn₂O₈ under amorphous Al₂O₃; in charge −1, 0.2 Å into the amorphous Al₂O₃ from interface 1, amorphous In₃GaZn₂O₈ under amorphous Al₂O₃ (started beside O134)", "note": "In HSE06 these atoms have left their sites in the clean stack, by up to 1.5 Å: in charge −1, O134. The energies and levels of such a charge include that rearrangement. In charge 0 the atoms ended in different forms in HSE06 and r²SCAN, so part of their difference is one of structure. In HSE06's charge +3 the stack has rebonded well beyond the defect, and an atom over 5 Å away has moved by over 1 Å. Its energy and levels include that rearrangement. A cell of twice the area moves HSE06's energy of charge +3 by +0.17 eV and 0 by +0.21 eV, so the values aren't converged to better than that. In a cell of twice the area, charge +1 relaxed to other bonds, which is part of its change there.", "HSE06": 2.75, "HISS": 3.4, "TASK": 1.58, "r²SCAN": 1.46}, {"member": "interstitial O, in charge 0, 0.3 Å into the amorphous Al₂O₃ from interface 1, amorphous In₃GaZn₂O₈ under amorphous Al₂O₃; in charge −1, 1.7 Å into the amorphous In₃GaZn₂O₈ from interface 1, amorphous In₃GaZn₂O₈ under amorphous Al₂O₃ (started beside O134)", "note": "In HSE06 these two charges are never the lowest together. In HSE06's charge −1 the added atom has displaced one of the stack's own, which leaves O134 as the interstitial. In HSE06's charge 0 the added atom has pushed one of the stack's own over 2 Å away. The place given is the added atom's, and the trap may lie several Å from it.", "HSE06": 2.36, "HISS": 3.06, "r²SCAN": 1.18}]}]}